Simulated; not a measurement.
{"formula": "NaZnPO4", "space_group": "P2_1/c", "property": "orbital make-up of the electronic states", "method": {"name": "r²SCAN, with Löwdin's projections of the states", "program": "our DFT code", "known_error": "In our tests on 61 crystals, our DFT code and VASP agreed within 0.05 eV on a centre and 1 point on a share nine times in ten, but another choice of orbitals often changes a share by 10 to 60% of itself, and typically moves a centre by 0.1 eV, or by 0.3 for an early metal's d and 0.7 for a metal's p."}, "notes": ["Our DFT code projects the states on free atoms' orbitals, made orthogonal by Löwdin's method, and our own script averages over energy, so counts and shares are approximate.", "A shell's centre is the mean energy of the middle 80% of its filled states, over all its element's atoms, and its marks are the means around their 10% and 90% points. Its count includes its share of the bonds, so a formally empty shell has one too.", "What a shell has below the lowest energy that is counted, as in the 2s bands of N, O and F, is left out, so its count can be short.", "In our tests against measurement (in arXiv:1505.05245 and arXiv:2007.11150), r²SCAN put the d states of Zn and Cd 1.6 to 3.2 eV too high.", "Energies are from the valence-band top, and states are counted down to −12 eV, or −17 for Zn 3d. A shell may have gaps between its marks, so its centre is a mean and needn't be a level. Weight in a distant band can pull a mark far out, and the centre too.", "The shares of the highest filled and the lowest empty state are means over any states that are degenerate with them. Those within 0.3 eV can differ, since a flatter band nearby can outweigh that state.", "The remaining notes are on the crystal's structure and ground state.", "The gap in r²SCAN is typically 20 to 30% too narrow, by our tests."], "caution": "Some of these results are doubtful; see the notes after them.", "structure": {"cell": {"a": 5.201, "b": 9.957, "c": 8.991, "beta": 124.95}, "sites": [["Na", "4e", 0.2007, 0.1164, 0.4841], ["Zn", "4e", 0.3019, 0.6699, 0.5068], ["P", "4e", 0.4202, 0.0983, 0.2195], ["O", "4e", 0.1126, 0.1265, 0.202], ["O", "4e", 0.3055, 0.6441, 0.087], ["O", "4e", 0.4164, 0.1745, 0.0701], ["O", "4e", 0.4724, 0.553, 0.714]], "relaxed_in": "r²SCAN", "starting_structure": "a calculated one from the Materials Project"}, "values": {"filled_shells": {"Zn 3d": {"electrons_per_atom": 9.9, "centre_eV": -3.78, "lower_mark_eV": -5.4, "upper_mark_eV": -1.7}, "P 3p": {"electrons_per_atom": 1.1, "centre_eV": -4.92, "lower_mark_eV": -6.1, "upper_mark_eV": -2.4}, "O 2p": {"electrons_per_atom": 5.2, "centre_eV": -2.71, "lower_mark_eV": -6.3, "upper_mark_eV": -0.4}}, "shares_within_0.3_eV_of_the_valence_band_top_percent": {"O 2p": 89, "Zn 3d": 9, "the rest": 1}, "shares_within_0.3_eV_of_the_conduction_band_bottom_percent": {"O 2p": 3, "the rest": 96}, "shares_of_the_highest_filled_state_percent": {"O 2p": 90, "Zn 3d": 9, "the rest": 1}, "shares_of_the_lowest_empty_state_percent": {"O 2p": 2, "the rest": 98}}, "ground_state": {"method": "r²SCAN", "program": "our DFT code", "energy_above_hull_meV_per_atom": 0, "magnetic_order": "none"}, "notes_on_the_results": {"notes": ["The rest of the states lies in shells that aren't named, such as most elements' outer s, or in no orbital, as between the atoms. At the conduction-band bottom it is so large that the named shells are a poor description. Most metals' empty p shells aren't projected on, so their neighbours' counts and shares take in part of that weight."]}, "run_times": {"this_property": ["Our DFT code, r²SCAN single point with density of states (28 atoms, 60 k-points, 528-point k-mesh for the density of states): 61 s on 16 vCPUs (AMD EPYC)."]}}